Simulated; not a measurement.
{"series": "Knocking Mo, kicked with all its shared ligands, off bare Mo(110), along the normal, after a modification (4 in the cell, or 4.8 per nm²)", "what_changes": "the modifier, and with it the site", "about": "These values are gathered from the members' own records, and the series may have further members that aren't given here. A pair of members is compared in the methods that have both. The methods disagree on it if two put it in opposite orders, each by more than any stated margin, and it's otherwise too close to tell if one is within that margin. Signs are counted likewise. A percentage is null where the mean size is within the margin. Agreement between methods doesn't show that they're right.", "quantities": [{"quantity": "the least kick that takes it off, in eV", "methods_and_checks": ["Molecular dynamics in r²SCAN in VASP, on few k-points, with each threshold found to within 3%. Where surfaces are compared, each has one site, chosen for its few bonds to the host, and beside a foreign atom if any is. It needn't be the easiest site. A group's atoms all get the same velocity, and the threshold for a recoil of just one of them could be quite different. A sample was searched again in other functionals. Three thresholds in r²SCAN were checked against electron-beam damage. A threshold's largest part is the energy to free an atom, which was checked by 24 elements' cohesive energies, without zero-point or spin–orbit terms. In r²SCAN those are a mean of 0.36 eV (6%) off, and the differences between elements 0.51 eV (25%), of which 94% have the right sign. The three thresholds meet the marks that were set beforehand, but those differences miss theirs, of 20%, so a comparison between elemental solids is rough."], "members": [{"member": "added Cl: MoCl₂ from atom 52, with 14 bonds to Mo", "r²SCAN": 9.6}, {"member": "added F: MoF₂ from atom 53, with 14 bonds to Mo", "r²SCAN": 9.52}]}, {"quantity": "the frozen removal energy, in eV", "methods_and_checks": ["In VASP, on few k-points. The energy to take the kicked atoms far away with every atom frozen, theirs and the slab's, as single points on the r²SCAN structure. The slab and the free atoms are each neutral, and each the lowest that a few starting spins led to. The other methods start from r²SCAN's electronic states, and only rVV10 has long-range dispersion. Nothing relaxes, so it's more than a desorption energy. It can't be measured."], "members": [{"member": "added Cl: MoCl₂ from atom 52, with 14 bonds to Mo", "r²SCAN": 10.2, "r²SCAN+rVV10": 10.91, "PBEsol": 11.65, "RPBE": 8.81}, {"member": "added F: MoF₂ from atom 53, with 14 bonds to Mo", "r²SCAN": 10.75, "r²SCAN+rVV10": 11.27, "PBEsol": 11.88, "RPBE": 9.21}], "agreement": {"margin": 0.1, "all methods": {"on_each_member's_sign": {"agree": 2, "disagree": 0}, "on_each_pair's_order": {"agree": 1, "disagree": 0}}, "r²SCAN+rVV10 against r²SCAN": {"on_each_member's_sign": {"agree": 2, "disagree": 0}, "on_each_pair's_order": {"agree": 1, "disagree": 0}, "mean_difference": 0.615, "mean_absolute_difference_as_percent_of_the_mean_size": 5.9, "mean_absolute_difference_in_changes_between_members_as_percent_of_their_mean_size": 34.5}, "PBEsol against r²SCAN": {"on_each_member's_sign": {"agree": 2, "disagree": 0}, "on_each_pair's_order": {"agree": 1, "disagree": 0}, "mean_difference": 1.29, "mean_absolute_difference_as_percent_of_the_mean_size": 12.3, "mean_absolute_difference_in_changes_between_members_as_percent_of_their_mean_size": 58.2}, "RPBE against r²SCAN": {"on_each_member's_sign": {"agree": 2, "disagree": 0}, "on_each_pair's_order": {"agree": 1, "disagree": 0}, "mean_difference": -1.46, "mean_absolute_difference_as_percent_of_the_mean_size": 14.0, "mean_absolute_difference_in_changes_between_members_as_percent_of_their_mean_size": 27.3}}}]}